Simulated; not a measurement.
{"formula": "GaBO3", "space_group": "R-3c", "property": "relaxed structure and ground state", "method": {"name": "r²SCAN+D4", "program": "dft", "in_general": "The crystal is relaxed with density functional theory in a plane-wave PAW code, using r²SCAN+D4, with spin. That is r²SCAN, a meta-GGA functional, with the D4 correction for dispersion forces. DFT starts from a learned potential's guess (PET-MAD or PET-OMat) where that lies near the starting structure, and from the starting structure too where the guess goes far. A few collinear magnetic orders are tried wherever a moment survives, and the relaxation keeps the starting symmetry unless such an order lowers it. All this is at 0 K, for perfectly ordered crystals, without zero-point energy, spin–orbit coupling or a Hubbard U. D4 adds an attraction between pairs of atoms, whose strength goes by their elements, their numbers of neighbours and their estimated charges, and a term for triples. For many elements the pairs' strength can change abruptly with the number of neighbours, which put steps of up to 40 meV per atom in the energies of their measured crystals as we scaled the cells. Such steps turned up with Be, Na, Mg, K, Ca, Cr, Mn, Fe, Co, Ni, Rb, Sr, Tc, Ru, Pd, In, Sn, Cs, Ba, Eu, Re, Os, Tl and Pb, though seldom with some of them. Smaller ones, of up to about 7 meV per atom, also turned up with some of the other elements, most often Mo and W."}, "structure": {"cell": {"a": 4.564, "c": 14.143}, "sites": [["Ga", "6b", 0, 0, 0], ["B", "6a", 0, 0, 0.25], ["O", "18e", 0.3013, 0, 0.25]], "relaxed_in": "r²SCAN+D4", "starting_structure": "a measured one from the Crystallography Open Database", "before_relaxation": {"space_group": "R-3c", "cell": {"a": 4.566, "c": 14.176}, "sites": [["Ga", "6b", 0, 0, 0], ["B", "6a", 0, 0, 0.25], ["O", "18e", 0.302, 0, 0.25]]}}, "values": {"volume_Å3_per_atom": 8.5, "density_g_per_cm3": 5.02, "formation_energy_eV_per_atom": -2.388, "band_gap_eV": 5.14, "least_direct_gap_eV": 5.14, "magnetic_order": "none"}, "measured": ["Measured at 100 K: a = 4.566 Å and c = 14.176 Å (Wang et al., Crystals, 2015; COD 1520321). The relaxed volume is 0.3% smaller. In the measured cell, the relaxed fractional coordinates put every atom within 0.01 Å of its measured place."], "notes_on_the_results": {"notes": ["Relaxed GaBO₃: space group R-3c, 10 atoms in the primitive cell, 8.50 Å³ per atom, 5.02 g/cm³", "Neighbours: Ga has 6 O at 1.99 Å [GaO₆ octahedron]. B has 3 O at 1.37 Å. O has 1 B at 1.37 Å and 2 Ga at 1.99 Å. The shortest Ga–Ga distance is 3.54 Å.", "Formation energy: −2.388 eV per atom, from α-Ga (space group Cmce), α-rhombohedral B (space group R-3m) and O₂ molecules.", "Magnetism: no moments survive from a start with parallel spins.", "Band gap (r²SCAN+D4): 5.14 eV, direct, at Γ."]}, "run_times": {"this_calculation": ["r²SCAN+D4 single point, 2 runs (10 atoms): 7 s (448 k-points) and 10 s (100 k-points, spin-polarised) on 4 vCPUs (Intel Xeon).", "r²SCAN+D4 relaxation (10 atoms, 100 k-points, 6 steps): 9 s on 4 vCPUs (Intel Xeon).", "r²SCAN+D4 single point with band energies, 2 runs (10 atoms, 100 k-points): 6 s (bands at 14 k-points) and 7 s (bands at 90 k-points) on 4 vCPUs (Intel Xeon).", "Together these used 2.6 vCPU-minutes."]}}